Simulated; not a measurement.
{"reaction": "[Ru(H₂O)₆]³⁺ + C₆H₄N₃⁻ ⇌ [Ru(C₆H₅N₃)(OH)(H₂O)₄]²⁺ + H₂O", "what": "Binding of C₆H₄N₃⁻, to give Ru(III) with 1 × benzotriazole, at a net charge of +2", "ligand": {"name": "benzotriazole", "as_a_neutral_molecule": "C₆H₅N₃", "SMILES_without_its_movable_protons,_and_with_its_donors_numbered": "c12ccccc1[n-:1][n:2][n:3]2"}, "about": "An equilibrium in water at 25 °C and infinite dilution, of the sort that decides what wet etches, cleans and polishes dissolve and keep in solution. A complex here has one central atom, and is given in its lowest form found, with whatever number of bound waters that has. Ions and ligands are crossed to fill series, so many of these species would really precipitate, polymerise or react further, or form too slowly to be seen, and none of that is considered.", "series": ["Binding of C₆H₄N₃⁻, to give M(III) with 1 × benzotriazole, at a net charge of +2", "Binding of L, with a charge of −1, to give Ru(III) with 1 × L, at a net charge of +2", "Binding of C₆H₄N₃⁻, to give Ru(III) with n × benzotriazole, at a net charge of +3 − n"], "method": {"solvent": "There are two models of the water, both inside a continuum. The fuller one gives each solute 12 explicit outer waters, beyond any that are bound to its centre. The other has no outer waters. The continuum has no hydrogen bonds, and hydrates small or highly charged ions too weakly, so without outer waters a reaction that neutralises charge is often too favourable by many powers of ten.", "structures": "The learned potential OrbMol-v2, with a cheap continuum and corrections from DFT, searched the number of bound waters, the donors, the protons' places, the shape and the conformation. The lowest forms were then relaxed in B3LYP-D4 by PySCF, in C-PCM water with SMD's radii, with def2-SVP on H to F, def2-TZVP on heavier atoms (less the main groups' f functions), and diffuse functions on N, chalcogens and halogens. They were ranked by their free energy in ωB97M-V, the main method, less 8 kJ/mol for each bound water, which is our estimate of its gain from outer waters. The lowest was given outer waters, as were any close second and any likely form with one or two more bound waters, which may last only among outer ones. The lowest of those was then taken, by that method and the potential's vibrations, or by DFT's own where those were in doubt. It's used in every method. The model with no outer waters uses the form from which that cluster was begun, which needn't be its own lowest. Except under its clusters, a species is described below as it is with no outer waters.", "outer_waters": "The learned potential searched about 250 arrangements of the outer waters on that form, and B3LYP-D4 relaxed the whole of the likeliest cluster in which the solute keeps its protons and ligands. Its vibrations are from one-sided differences of DFT's forces, less the potential's estimate of their anharmonic error. A solute X has the chemical potential of X(H₂O)₁₂, less that of (H₂O)₁₂ at a twelfth of the liquid's concentration. One minimum so stands for the liquid's many arrangements. Bound waters may come off as it relaxes, which leaves more than 12 outer ones, and those further ones are subtracted at water's own chemical potential. The solute's conformation isn't searched again among the waters, so it may keep an inner hydrogen bond that they would really open. A free ligand, or an ion with only water's ligands, usually has the mean of two or three independent searches. Any CCSD(T) value with outer waters is ωB97M-V's, plus what CCSD(T) changes in the reaction without them, in which each proton is for this counted as H₃O⁺ less H₂O. There is none if a species has another form among the waters.", "free_energies": "All methods share the terms for nuclear motion: a rigid rotor with B3LYP-D4's unscaled harmonic vibrations, from differences of its forces, with Grimme's free-rotor entropy for modes under about 100 cm⁻¹. Small imaginary wavenumbers, which waters' nearly free turns often give, count as real. The terms include the spin's multiplicity and the symmetry number, which for a complex and its clusters is that of its donors on the nearest ideal polyhedron, halved if it's chiral and its ligand isn't. A linear complex has the whole molecule's, if that is larger. Other forms, conformers and orbital degeneracy aren't counted. Solutes are at 1 mol/L, and water is the pure liquid.", "energies": "Final energies are single points by PySCF, in the def2-TZVPD basis with density fitting, in SMD's continuum of water at 25 °C, with SMD18's radii for Br and I and at least 2 Å for each metal. Elements past Kr have def2's scalar-relativistic core potentials, and there is no other relativity, no spin–orbit coupling and no counterpoise correction. The second continuum is C-PCM, with 1.2 times the van der Waals radii (1.32 Å for H, and at least 2.4 Å for metals) and no surface tensions. The values in a vacuum are on the same structures. There most ions with two or more negative charges don't bind their last electrons, which only the basis holds in. ωB97M-V was repeated in def2-QZVPPD, as a check of the basis. Psi4 repeated ωB97M-V as a second code, with PCMSolver's IEF-PCM on the same spheres, in the median of five tilings. It began from PySCF's orbitals in a small basis, and took from PySCF SMD's surface tensions and any core potentials' integrals. Open shells are unrestricted. Several fillings of the centre's open shell were tried where its levels lie close.", "water": "With outer waters, a water molecule's chemical potential is the step from (H₂O)₁₂ to (H₂O)₁₃, by the means of about 16 searches of each. Without them, it's that of one molecule in the continuum, at 55.34 mol/L.", "properties": "Charges, spins and Wiberg's bond orders are of ωB97M-V's orbitals in SMD, in intrinsic atomic orbitals that are built on the free atoms' Hartree–Fock orbitals. The frontier levels are that calculation's too, where the lowest empty one is often a diffuse state, and the dipole is about the centre of mass.", "tests": "Of 464 species that were searched again with twice the starts, 13 came out over 14 kJ/mol lower with outer waters, which is 2.5 powers of ten in a constant, and 13 as much higher. The largest fall was 25 kJ/mol. Of 925 searches of outer waters on ions that had several, 1 ended over 25 kJ/mol above their middle one, or the lower of two. Such a stray is left out, but wouldn't be noticed in a complex with a ligand, which nearly always has only one. In 189 reactions with no outer waters, ωB97M-V/def2-QZVPPD was 2.9 kJ/mol from the main method on average (4.2% of their free energies' mean size). In 189 reactions with no outer waters, ωB97M-V by Psi4 was 0.9 kJ/mol from the main method on average (1.3% of their free energies' mean size).", "runs": "The runs below include those on rival forms, whose warnings needn't apply to the forms that are used."}, "doubts": ["Some of these results are doubtful; see the notes after them."], "results": [{"model": "with 12 outer waters", "equation": "[Ru(H₂O)₆]³⁺ + C₆H₄N₃⁻ ⇌ [Ru(C₆H₅N₃)(OH)(H₂O)₄]²⁺ + H₂O", "known_error": "Against 553 binding constants that were measured, or follow from measured constants, ωB97M-V's values with 12 outer waters were 2.5 powers of ten off on average (50% of their mean size), with a mean error of +1.8. The other methods' average misses were: PBE0-D3(BJ) 3.3, r²SCAN-D4 2.9, CCSD(T) 2.5 (on 131). Between like-charged cases that differ only in the ion or the ligand, the 2741 changes were off by 67% of their measured mean size, and 92% of the 1754 of a power of ten or more had the right sign. Within one oxidation state, the 2708 changes were off by 67% of their measured mean size, and 92% of the 1736 of a power of ten or more had the right sign. The check of ωB97M-V, whose marks were 2 powers of ten, 50% and 85%, was missed. For the 270 with a ligand that we class, like this one, as binding by one donor, the mean error was +0.3, with a standard deviation of 1.9. For the 51 with this case's charges, the mean error was +0.3, with a standard deviation of 2.1. Too few have this ion or this ligand to give an error for those.", "scatter": "Independent searches of one solute's outer waters scatter by about 6 kJ/mol, which here is a standard deviation of about 1.3 in the value.", "log₁₀ K of binding": {"ωB97M-V": 14.3, "PBE0-D3(BJ)": 14.2, "r²SCAN-D4": 15.9}, "agreement": "The 3 methods agree in sign, and span 1.7, or 12% of ωB97M-V's value. They share the structures and the model of the water, whose errors aren't in that spread."}, {"model": "with no outer waters", "equation": "[Ru(H₂O)₆]³⁺ + C₆H₄N₃⁻ ⇌ [Ru(C₆H₅N₃)(OH)(H₂O)₄]²⁺ + H₂O", "known_error": "Against 553 binding constants that were measured, or follow from measured constants, ωB97M-V's values with no outer waters were 9.3 powers of ten off on average (185% of their mean size), with a mean error of +9.3. The other methods' average misses were: PBE0-D3(BJ) 10.0, r²SCAN-D4 10.1, LC-ωPBE-D3(BJ) 10.4, CCSD(T) 9.1 (on 188). Between like-charged cases that differ only in the ion or the ligand, the 2741 changes were off by 121% of their measured mean size, and 93% of the 1754 of a power of ten or more had the right sign. Within one oxidation state, the 2708 changes were off by 120% of their measured mean size, and 93% of the 1736 of a power of ten or more had the right sign. The check of ωB97M-V, whose marks were 2 powers of ten, 50% and 85%, was missed. For the 270 with a ligand that we class, like this one, as binding by one donor, the mean error was +6.9, with a standard deviation of 5.1. For the 51 with this case's charges, the mean error was +10.5, with a standard deviation of 5.4. Too few have this ion or this ligand to give an error for those.", "log₁₀ K of binding": {"ωB97M-V": 25.4, "PBE0-D3(BJ)": 28.1, "r²SCAN-D4": 29.5, "LC-ωPBE-D3(BJ)": 27.5}, "agreement": "The 4 methods agree in sign, and span 4.1, or 16% of ωB97M-V's value. They share the structures and the model of the water, whose errors aren't in that spread.", "in_another_continuum": {"ωB97M-V in C-PCM": 35.4}, "repeats": {"ωB97M-V": 25.37, "ωB97M-V/def2-QZVPPD": 24.49, "ωB97M-V by Psi4": 25.41}}], "free_energy's_parts_kJ_per_mol": {"ωB97M-V energy in a vacuum": -1531.6, "ωB97M-V SMD solvation": 1374.0, "B3LYP-D4 nuclear motion, with spin and symmetry": 12.8, "total with no outer waters": -144.8, "ωB97M-V change to the model with outer waters": 63.3, "total with 12 outer waters": -81.5}, "species": [{"species": "[Ru(H₂O)₆]³⁺", "spin": "doublet", "spins_tried": ["doublet"], "ωB97M-V_⟨S²⟩": 0.752, "coordination_number": 6, "shape": "octahedral", "bonds_to_the_centre": [{"donor": "H₂O", "B3LYP-D4_lengths_Å": [2.025, 2.026, 2.033, 2.034, 2.084, 2.084], "ωB97M-V_bond_orders": [0.41, 0.41, 0.41, 0.41, 0.35, 0.35]}], "ωB97M-V_charges_e": {"Ru": 1.47, "H₂O, on average": 0.26}, "ωB97M-V_spin_on_the_centre": 0.92, "most_positive_proton": {"on": "O", "ωB97M-V_charge_e": 0.459, "B3LYP-D4_bond_length_Å": 0.975}, "ωB97M-V_levels_eV": {"highest filled": -10.667, "lowest empty": -1.834}, "ωB97M-V_dipole_D": 0.03, "ωB97M-V_SMD_solvation_energy_kJ_per_mol": -1990.6, "B3LYP-D4_zero_point_energy_kJ_per_mol": 409.2, "symmetry_number": 24, "searched": {"relaxations by the learned potential": 396, "constitutions ranked by DFT": 6, "forms that DFT began to relax": 10}, "its_clusters_with_outer_waters": [{"hydrogen_bonds_given_to_the_outer_waters": 12, "hydrogen_bonds_taken_from_them": 2, "ωB97M-V_charge_on_them_e": 0.99, "B3LYP-D4_bonds_to_the_centre_Å": {"H₂O": [2.018, 2.02, 2.039, 2.05, 2.105, 2.11]}, "ωB97M-V_chemical_potential_less_that_with_no_outer_waters_kJ_per_mol": -108.7}, {"hydrogen_bonds_given_to_the_outer_waters": 12, "hydrogen_bonds_taken_from_them": 2, "ωB97M-V_charge_on_them_e": 0.98, "B3LYP-D4_bonds_to_the_centre_Å": {"H₂O": [2.026, 2.027, 2.041, 2.057, 2.096, 2.103]}, "ωB97M-V_chemical_potential_less_that_with_no_outer_waters_kJ_per_mol": -104.3}, {"hydrogen_bonds_given_to_the_outer_waters": 12, "hydrogen_bonds_taken_from_them": 2, "ωB97M-V_charge_on_them_e": 1.02, "B3LYP-D4_bonds_to_the_centre_Å": {"H₂O": [2.021, 2.027, 2.031, 2.058, 2.094, 2.121]}, "ωB97M-V_chemical_potential_less_that_with_no_outer_waters_kJ_per_mol": -104.6}]}, {"species": "C₆H₄N₃⁻", "spin": "singlet", "ωB97M-V_most_negative_donor's_charge_e": -0.39, "ωB97M-V_levels_eV": {"highest filled": -8.042, "lowest empty": 1.337}, "ωB97M-V_dipole_D": 9.48, "ωB97M-V_SMD_solvation_energy_kJ_per_mol": -246.2, "B3LYP-D4_zero_point_energy_kJ_per_mol": 244.1, "symmetry_number": 2, "searched": {"relaxations by the learned potential": 176, "constitutions ranked by DFT": 1, "forms that DFT began to relax": 2}, "its_clusters_with_outer_waters": [{"hydrogen_bonds_given_to_the_outer_waters": 0, "hydrogen_bonds_taken_from_them": 5, "ωB97M-V_charge_on_them_e": -0.36, "ωB97M-V_chemical_potential_less_that_with_no_outer_waters_kJ_per_mol": -1.6}, {"hydrogen_bonds_given_to_the_outer_waters": 0, "hydrogen_bonds_taken_from_them": 5, "ωB97M-V_charge_on_them_e": -0.35, "ωB97M-V_chemical_potential_less_that_with_no_outer_waters_kJ_per_mol": -9.4}, {"hydrogen_bonds_given_to_the_outer_waters": 0, "hydrogen_bonds_taken_from_them": 4, "ωB97M-V_charge_on_them_e": -0.36, "ωB97M-V_chemical_potential_less_that_with_no_outer_waters_kJ_per_mol": -2.5}]}, {"species": "[Ru(C₆H₅N₃)(OH)(H₂O)₄]²⁺", "spin": "doublet", "spins_tried": ["doublet"], "ωB97M-V_⟨S²⟩": 0.753, "coordination_number": 6, "shape": "octahedral", "opposite_each_other": ["H₂O and H₂O", "H₂O and OH", "H₂O and ring N (like atom 1) of C₆H₅N₃"], "bonds_to_the_centre": [{"donor": "ring N (like atom 1) of C₆H₅N₃", "B3LYP-D4_lengths_Å": [2.027], "ωB97M-V_bond_orders": [0.47]}, {"donor": "OH", "B3LYP-D4_lengths_Å": [1.914], "ωB97M-V_bond_orders": [0.8]}, {"donor": "H₂O", "B3LYP-D4_lengths_Å": [2.063, 2.068, 2.125, 2.141], "ωB97M-V_bond_orders": [0.36, 0.36, 0.27, 0.27]}], "ωB97M-V_charges_e": {"Ru": 1.31, "C₆H₅N₃": 0.3, "H₂O, on average": 0.21, "OH": -0.44}, "ωB97M-V_spin_on_the_centre": 0.84, "the_ligands'_movable_protons_are_on": {"ring N (like atom 1)": 1}, "most_positive_proton": {"on": "O", "ωB97M-V_charge_e": 0.451, "B3LYP-D4_bond_length_Å": 0.974}, "ωB97M-V_levels_eV": {"highest filled": -9.112, "lowest empty": -0.853}, "ωB97M-V_dipole_D": 10.56, "ωB97M-V_SMD_solvation_energy_kJ_per_mol": -831.9, "B3LYP-D4_zero_point_energy_kJ_per_mol": 593.0, "symmetry_number": 1, "searched": {"relaxations by the learned potential": 880, "constitutions ranked by DFT": 47, "forms that DFT began to relax": 29}, "B3LYP-D4_harmonic_wavenumbers_cm⁻¹": "40 58 87 130 146 159 167 168 181 191 195 202 205 214 224 228 265 287 339 368 390 397 423 429 445 467 484 537 554 556 570 581 625 632 654 700 716 736 772 781 795 801 830 883 917 986 989 1016 1033 1063 1132 1146 1186 1264 1307 1323 1364 1426 1432 1483 1542 1590 1591 1608 1613 1647 1677 3196 3207 3224 3235 3570 3706 3709 3720 3721 3749 3780 3785 3793 3797", "B3LYP-D4_atoms_Å": "Ru 0.000 0.000 0.000; C 0.016 4.226 -0.230; C -0.614 5.481 -0.207; C -1.984 5.466 0.009; C -2.705 4.254 0.196; C -2.082 3.018 0.172; C -0.691 3.021 -0.045; N 0.243 2.008 -0.133; N 1.427 2.511 -0.352; N 1.309 3.826 -0.411; H -0.054 6.405 -0.352; H -2.529 6.412 0.037; H -3.783 4.306 0.362; H -2.631 2.088 0.316; O -1.686 0.024 -1.198; O 1.763 -0.133 1.064; O 1.146 -0.232 -1.774; O -0.282 -2.120 0.100; O -1.048 0.083 1.599; H 2.048 0.654 1.562; H -1.047 0.961 2.016; H -0.666 -2.407 0.947; H 1.478 -1.126 -1.968; H -1.768 0.740 -1.852; H 2.138 4.396 -0.581; H 1.812 -0.885 1.680; H 0.527 -2.649 -0.012; H -1.853 -0.811 -1.671; H 1.895 0.375 -1.904", "its_clusters_with_outer_waters": [{"hydrogen_bonds_given_to_the_outer_waters": 9, "hydrogen_bonds_taken_from_them": 3, "ωB97M-V_charge_on_them_e": 0.62, "B3LYP-D4_bonds_to_the_centre_Å": {"ring N (like atom 1) of C₆H₅N₃": [2.028], "OH": [1.95], "H₂O": [2.063, 2.065, 2.107, 2.144]}, "ωB97M-V_chemical_potential_less_that_with_no_outer_waters_kJ_per_mol": -56.1}], "the_first_cluster's_B3LYP-D4_atoms_Å": "Ru 0.000 0.000 0.000; C -0.571 4.194 -0.019; C -1.375 5.346 0.007; C -2.742 5.133 0.098; C -3.297 3.826 0.160; C -2.504 2.690 0.136; C -1.115 2.895 0.050; N -0.042 2.028 -0.005; N 1.066 2.704 -0.111; N 0.775 3.992 -0.118; H -0.942 6.346 -0.045; H -3.415 5.993 0.121; H -4.382 3.719 0.225; H -2.928 1.687 0.180; O -1.448 -0.079 -1.470; O 1.536 -0.005 1.376; O 1.375 0.121 -1.592; O 0.022 -2.143 -0.037; O -1.339 -0.132 1.411; H 1.809 0.860 1.820; H -1.395 0.666 1.960; H -0.365 -2.519 0.788; H 1.515 -0.718 -2.110; H -1.294 0.646 -2.134; H 1.573 4.670 -0.163; H 1.425 -0.688 2.113; H 0.915 -2.558 -0.147; H -1.398 -0.931 -2.003; H 2.267 0.532 -1.434; O 3.130 5.401 -0.070; H 3.635 4.588 0.190; H 3.490 5.663 -0.931; O -1.174 -2.260 -2.948; H -0.192 -2.318 -3.021; H -1.491 -2.126 -3.854; O 2.395 2.171 2.564; H 2.859 1.930 3.380; H 3.099 2.519 1.956; O -1.144 -2.542 2.405; H -1.406 -1.607 2.164; H -1.943 -3.008 2.690; O 4.237 3.052 0.745; H 5.179 3.045 1.037; H 4.164 2.372 0.034; O 2.467 -3.196 -0.533; H 2.718 -4.086 -0.242; H 3.122 -2.568 -0.139; O 3.920 -1.129 0.470; H 3.118 -0.715 0.866; H 4.549 -1.237 1.200; O -0.462 1.782 -3.140; H 0.393 1.387 -2.879; H -0.541 1.610 -4.091; O 3.879 1.044 -1.153; H 4.441 1.048 -1.943; H 4.135 0.240 -0.639; O 1.310 -1.789 3.288; H 0.435 -2.211 3.110; H 1.966 -2.490 3.153; O 1.595 -2.202 -2.889; H 2.010 -2.727 -2.162; H 2.177 -2.284 -3.659; O 6.849 3.140 1.634; H 7.511 3.077 0.927; H 7.072 2.414 2.239"}], "notes_on_the_results": {"doubts": ["[Ru(H₂O)₆]³⁺: Psi4's energy in water changes by 0.04 eV on another tiling of its cavity."]}, "run_times": ["a search by a learned potential (OrbMol-v2, with a cheap continuum), with single points by B3LYP-D4 in C-PCM water in PySCF, 4 runs (3 to 19 atoms): 18 to 195 s each on 8 vCPUs (AMD EPYC).", "relaxation of the likeliest forms by B3LYP-D4 in C-PCM water, in PySCF, 2 runs (19 atoms): 747 to 863 s each on 8 vCPUs (AMD EPYC).", "a search by a learned potential (OrbMol-v2, with a cheap continuum), with single points and forces by B3LYP-D4 in C-PCM water in PySCF (19 atoms): 160 s on 8 vCPUs (Intel Xeon).", "relaxation of the likeliest forms by B3LYP-D4 in C-PCM water, in PySCF, 2 runs (3 to 13 atoms): 17 to 59 s each on 4 vCPUs (AMD EPYC).", "vibrations by B3LYP-D4 in C-PCM water, in PySCF, 2 runs (3 to 13 atoms): 5 to 371 s each on 4 vCPUs (AMD EPYC).", "def2-TZVPD single points in PySCF, in four functionals in SMD water, and in ωB97M-V also in C-PCM and a vacuum, 6 runs (3 to 19 atoms): 11 to 653 s each on 4 vCPUs (AMD EPYC, Intel Xeon).", "vibrations by B3LYP-D4 in C-PCM water, in PySCF (19 atoms): 388 s on 16 vCPUs (AMD EPYC).", "a search of outer waters by a learned potential (OrbMol-v2, with a cheap continuum), 7 runs (49 to 65 atoms): 809 to 1,505 s each on 32 vCPUs (AMD EPYC).", "relaxation with outer waters by B3LYP-D4 in C-PCM water, in PySCF, 6 runs (49 to 55 atoms): 421 to 1,447 s each on 16 vCPUs (AMD EPYC, Intel Xeon).", "vibrations with outer waters by B3LYP-D4 in C-PCM water, in PySCF, 21 runs (49 to 65 atoms): 1,008 to 3,831 s each on 32 vCPUs (AMD EPYC, Intel Xeon).", "def2-TZVPD single points in PySCF, in three functionals in SMD water, 6 runs (49 to 55 atoms): 663 to 2,246 s each on 16 vCPUs (AMD EPYC).", "a search by a learned potential (OrbMol-v2, with a cheap continuum), with single points by B3LYP-D4 in C-PCM water in PySCF, 2 runs (29 atoms): 578 to 732 s each on 16 vCPUs (AMD EPYC).", "relaxation of the likeliest forms by B3LYP-D4 in C-PCM water, in PySCF, 4 runs (29 atoms): 1,808 to 3,724 s each on 16 vCPUs (AMD EPYC).", "a search by a learned potential (OrbMol-v2, with a cheap continuum), with single points and forces by B3LYP-D4 in C-PCM water in PySCF, 2 runs (29 atoms): 1,249 to 1,538 s each on 16 vCPUs (AMD EPYC, Intel Xeon).", "def2-TZVPD single points in PySCF, in four functionals in SMD water, and in ωB97M-V also in C-PCM and a vacuum, 6 runs (29 atoms): 1,113 to 1,514 s each on 8 vCPUs (AMD EPYC, Intel Xeon).", "vibrations by B3LYP-D4 in C-PCM water, in PySCF (29 atoms): 991 s on 32 vCPUs (AMD EPYC).", "relaxation with outer waters by B3LYP-D4 in C-PCM water, in PySCF (65 atoms): 1,670 s on 32 vCPUs (AMD EPYC).", "def2-TZVPD single points in PySCF, in three functionals in SMD water (65 atoms): 2,009 s on 32 vCPUs (AMD EPYC).", "ωB97M-V/def2-QZVPPD single point in SMD water, in PySCF (19 atoms): 239 s on 8 vCPUs (Intel Xeon).", "ωB97M-V/def2-QZVPPD single point in SMD water, in PySCF, 2 runs (3 to 13 atoms): 8 to 161 s each on 4 vCPUs (AMD EPYC).", "ωB97M-V/def2-QZVPPD single point in SMD water, in PySCF (29 atoms): 348 s on 32 vCPUs (AMD EPYC)."]}